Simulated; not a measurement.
{"formula": "Cs4PdGe2O7", "space_group": "P-1", "property": "relaxed structure and formation energy", "method": {"name": "r²SCAN", "program": "dft", "known_error": "On oxides and halides in our tests, it missed measured formation enthalpies by 0.07 eV per atom and volumes by 1% on average. Its competing phases and elements may have used any of our builds. Put on one zero, their energies agreed within 0.13 meV per atom in nine of ten, but about one magnetic run in fifty ended in another state."}, "notes": ["A learned potential took the relaxation's first steps, and DFT finished it. No distortion of lower symmetry was looked for, except any that an order of spins or orbitals brings, so the crystal may be unstable against one.", "The hull is built from a list of measured and predicted phases of these elements, in the same method. Most of those were relaxed by a learned potential and then loosely by DFT, which in a few left the potential's cell as it was.", "In our tests the cohesive energies of 22 transition metals missed by 0.4 eV per atom on average, and a compound carries its elements' errors in proportion.", "A label such as Cs1 counts that element's sites, in the structure's order.", "The formation energy is relative to bcc Cs, fcc Pd (ferromagnetic in r²SCAN, unlike the real metal; the moments lower that metal by about 10 meV per Pd atom), diamond Ge and O₂ molecules.", "Our list of phases has no other structure of this formula, so none was compared.", "In our tests on compounds of Rh, Ir, Pd, Pt or Au with oxygen or a halogen, the gap in r²SCAN was typically 30 to 50% narrower than HSE06's, which may itself be too wide."], "structure": {"cell": {"a": 6.592, "b": 7.653, "c": 7.7, "alpha": 115.17, "beta": 108.62, "gamma": 98.67}, "sites": [["Cs", "2i", 0.1759, 0.7765, 0.4037], ["Cs", "2i", 0.4514, 0.729, 0.959], ["Pd", "1a", 0, 0, 0], ["Ge", "2i", 0.2812, 0.2766, 0.4217], ["O", "1h", 0.5, 0.5, 0.5], ["O", "2i", 0.0156, 0.2615, 0.2499], ["O", "2i", 0.299, 0.2663, 0.6439], ["O", "2i", 0.3126, 0.0623, 0.2271]], "relaxed_in": "r²SCAN", "before_relaxation": {"source": "a guess, made by putting other elements into another crystal's structure, and relaxing or resizing it with learned potentials", "space_group": "P-1", "cell": {"a": 6.611, "b": 7.679, "c": 7.685, "alpha": 115.01, "beta": 108.81, "gamma": 98.97}, "sites": [["Cs", "2i", 0.1741, 0.7766, 0.4021], ["Cs", "2i", 0.4488, 0.7289, 0.9568], ["Pd", "1a", 0, 0, 0], ["Ge", "2i", 0.2836, 0.2756, 0.4237], ["O", "1h", 0.5, 0.5, 0.5], ["O", "2i", 0.0159, 0.2577, 0.2518], ["O", "2i", 0.3056, 0.2652, 0.6474], ["O", "2i", 0.3133, 0.0634, 0.227]]}}, "values": {"formation_energy_eV_per_atom": -1.704, "energy_above_hull_meV_per_atom": 0, "cohesive_energy_eV_per_atom": 4.17, "band_gap_eV": 2.38, "gap_is_direct": false, "least_direct_gap_eV": 2.46, "density_g_per_cm3": 4.73, "volume_Å3_per_atom": 22.43, "magnetic_order": "none", "dimensions_of_bonding": 3, "is_polar": false, "nearest_neighbours_Å": {"Ge–O": 1.71, "Pd–O": 2.06, "Cs–O": 2.96}, "neighbours": {"Cs1": "8 O at 2.98 to 3.64 Å and 1 Ge at 3.55 Å", "Cs2": "6 O at 2.96 to 3.36 Å", "Pd": "4 O at 2.06 Å [PdO₄ square, angles 80 to 100°]", "Ge": "4 O (1 at 1.71, 1 at 1.78 and 2 at 1.79 Å) [GeO₄ tetrahedron, angles 97 to 118°]", "O1": "2 Ge at 1.79 Å (180° apart) and 4 Cs at 3.36 Å", "O2": "1 Ge at 1.78 Å, 1 Pd at 2.06 Å (Ge–O–Pd 91°) and 3 Cs (1 at 3.01, 1 at 3.39 and 1 at 3.47 Å)", "O3": "1 Ge at 1.71 Å and 5 Cs (4 at 2.96 to 3.22 and 1 at 3.64 Å)", "O4": "1 Ge at 1.79 Å, 1 Pd at 2.06 Å (Ge–O–Pd 91°) and 4 Cs at 3.01 to 3.26 Å"}, "shortest_distances_of_other_pairs_Å": {"Pd–Ge": 2.75, "Ge–Ge": 3.57, "Cs–Pd": 3.73, "Cs–Cs": 3.84}, "lowest_mixture_of_other_formulas": [{"formula": "Cs2GeO3", "space_group": "P2_1/c", "share_of_atoms": 0.857, "formation_energy_eV_per_atom": -1.891, "structure_is_from": "the Materials Project"}, {"formula": "PdO", "space_group": "P4_2/mmc", "share_of_atoms": 0.143, "formation_energy_eV_per_atom": -0.586, "structure_is_from": "the Materials Project"}], "energy_above_that_mixture_meV_per_atom": 0}, "notes_on_the_results": {"notes": ["Through its 4 O, Pd shares edges with 2 Ge. Through its 4 O, Ge shares an edge with 1 Pd, and a corner with 1 Ge (Ge–O–Ge 180°). That count leaves out Cs.", "The relaxed crystal is itself among the listed phases, one built by analogy with a form of Cs₄PdSi₂O₇.", "No moments survive from a start with parallel spins.", "The band gap is indirect, from the zone-boundary point k = (0, 0, 0.5) to the zone-boundary point k = (0, 0.5, −0.5). The least direct gap lies at the zone-boundary point k = (0, 0.5, −0.5). Here k is in the reciprocal axes of the conventional cell."]}, "run_times": {"relaxation_and_ground_state": ["The learned potential PET-MAD, first guess at the structure, which DFT may not use (14 atoms): 18 s on 4 vCPUs (Intel Xeon).", "r²SCAN single point, 2 runs (14 atoms): 7 s (36 k-points, spin-polarised) and 12 s (150 k-points) on 16 vCPUs (AMD EPYC).", "r²SCAN relaxation (14 atoms, 36 k-points, 5 steps): 13 s on 16 vCPUs (AMD EPYC).", "r²SCAN single point with band energies, 2 runs (14 atoms, 36 k-points): 10 s (bands at 141 k-points) and 13 s (bands at 53 k-points) on 16 vCPUs (AMD EPYC).", "r²SCAN single point with band energies (14 atoms, 36 k-points, bands at 15 k-points): 13 s on 4 vCPUs (AMD EPYC).", "Together these used 17 vCPU-minutes."]}}